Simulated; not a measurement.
{"formula": "V0.625Sn0.375O2", "space_group": "Cmmm", "property": "random alloy", "of": {"alloy": "V1-xSnxO2", "x": 0.375}, "method": {"name": "r²SCAN+U (U = 1 eV on V) on a special quasirandom cell of 48 atoms, at 0 K and without the entropy of mixing; the gap is HSE06's without spin–orbit coupling, from that cell's highest filled level to its lowest empty one", "program": "The DFT code, and icet 4.0 for the arrangement", "known_error": "In our tests on seven magnetic oxides of Ti or V, HSE06's gap was 0.9 to 2.2 eV wider than the measured one."}, "notes": ["The gap is that of one small arrangement, whose outermost levels may lie on a few atoms, so it can differ in a larger cell.", "HSE06 can hold up the moments of an open d shell, and open a false gap in a compound that is really a metal, or make a real gap far too wide.", "r²SCAN+U can choose the wrong magnetic order for an end member, or give one to a crystal that really has none.", "In so small a cell the nearest of the shared sites are filled in an ordered way, and not at random.", "The distances are means over each shared site's 6 nearest atoms in the structure that is given, and leave out any bond that the cell has formed since.", "Sn is spread evenly over 2 kinds of site, though real atoms may prefer one.", "The formation energy is relative to grey Sn, V's fitted energy and O₂'s fitted energy.", "Our list of phases has no other structure of this formula, so none was compared."], "caution": "Some of these results are doubtful; see the notes after them.", "structure": {"cell": {"a": 6.44, "b": 6.486, "c": 3.076}, "sites": [[{"V": 0.625, "Sn": 0.375}, "2a", 0, 0, 0], [{"V": 0.625, "Sn": 0.375}, "2c", 0.5, 0, 0.5], ["O", "4g", 0.3018, 0, 0], ["O", "4j", 0, 0.1981, 0.5]], "relaxed_in": "r²SCAN+U", "starting_structure": "one between the relaxed VO2 and SnO2, both begun in the structure of VO2, which is a calculated one from the Materials Project"}, "values": {"band_gap_eV": 2.31, "mixing_energy_meV_per_atom": 30.0, "interaction_parameter_eV_per_shared_site": 0.384, "formation_energy_eV_per_atom": -2.244, "net_spin_moment_μB_per_atom": 0.21, "mean_sizes_of_spin_moments_in_atomic_spheres_μB": {"V": 0.83}, "density_g_per_cm3": 5.6, "volume_Å3_per_atom": 10.71, "volume_above_vegards_law_percent": 0.4, "mean_lengths_of_the_given_structures_bonds_Å": {"V–O": 1.95, "Sn–O": 2.04}}, "ground_state": {"method": "r²SCAN+U", "program": "dft", "energy_above_hull_meV_per_atom": 30}, "notes_on_the_results": {"notes": ["The cell didn't keep the structure that is given, since the atoms of one kind of site moved 0.21 Å together, so its values are those of a distorted form.", "The cell's spins were started in the ferromagnetic order that was found for VO2, with its ions' orbitals filled as in the end members. No other start was tried, so a lower state may exist, and a real alloy's spins may be disordered. The mixing energy is taken from each end member's own lowest state, which for SnO2 has no moments.", "A U can give moments to a compound with one d electron that really has none, as it does the metal SrVO₃, and VO₂, whose ions really pair. An end member here has similarly small moments, so the alloy's values may share that doubt.", "The structure is the supercell's average, in VO2's symmetry, and the atoms lie up to 0.21 Å from its sites. A learned potential took the relaxation's first steps, and DFT finished it."]}, "run_times": {"this_property": ["r²SCAN+U single point, 25 runs: from 2 s (6 atoms, 300 k-points, light settings) to 67 s (24 atoms, 100 k-points, spin-polarised, light settings) on 4 vCPUs, summing to 8.5 min.", "r²SCAN+U single point, 8 runs (spin-polarised): from 7 s (24 atoms, 80 k-points, light settings) to 3.7 min (48 atoms, 72 k-points) on 16 vCPUs (AMD EPYC), summing to 5.5 min.", "r²SCAN+U search for the lowest filling of the orbitals, 2 runs (spin-polarised, light settings): 24 s (24 atoms, 18 k-points) and 33 s (6 atoms, 54 k-points) on 4 vCPUs (AMD EPYC).", "r²SCAN+U relaxation, 3 runs (6 atoms): from 16 s (648 k-points, 6 steps) to 26 s (300 k-points, spin-polarised, 7 steps) on 4 vCPUs (AMD EPYC), summing to 60 s.", "r²SCAN+U relaxation, 4 runs (spin-polarised): from 27 s (12 atoms, 160 k-points, 6 steps) to 9.3 min (48 atoms, 50 k-points, 4 steps) on 16 vCPUs (AMD EPYC), summing to 14 min.", "r²SCAN+U single point with band energies, 5 runs (spin-polarised): from 15 s (12 atoms, 330 k-points, bands at 197 k-points) to 10 min (48 atoms, 72 k-points, bands at 148 k-points) on 16 vCPUs (AMD EPYC), summing to 25 min.", "r²SCAN+U single point with band energies (12 atoms, 330 k-points, bands at 7 k-points, spin-polarised): 56 s on 4 vCPUs (AMD EPYC).", "The learned potential PET-MAD, first guess at the structure, which DFT may not use (24 atoms): 10 s on 4 vCPUs (Intel Xeon).", "r²SCAN single point, 4 runs: from 5 s (6 atoms, 504 k-points) to 71 s (24 atoms, 40 k-points, spin-polarised) on 4 vCPUs (AMD EPYC), summing to 2.9 min.", "r²SCAN relaxation, 2 runs (24 atoms, 36 k-points): 11 s (4 steps) and 22 s (7 steps) on 16 vCPUs (AMD EPYC).", "r²SCAN relaxation, 2 runs (24 atoms): 20 s (20 k-points, 2 steps) and 1.8 min (36 k-points, 9 steps) on 4 vCPUs (AMD EPYC).", "r²SCAN single point with band energies, 2 runs (6 atoms, 504 k-points): 5 s (bands at 3 k-points) and 8 s (bands at 93 k-points) on 4 vCPUs (AMD EPYC).", "The learned potential PET-OMat, relaxations of the shaken end members, with the choice of their supercell (48 atoms): 15 s on 4 vCPUs (Intel Xeon).", "icet and the learned potential PET-OMat, search for a special quasirandom structure, and its relaxation to start DFT from (48 atoms): 32 s on 4 vCPUs (AMD EPYC).", "r²SCAN+U relaxation, unconverged (48 atoms, 50 k-points, spin-polarised, 6 steps): 13 min on 16 vCPUs (AMD EPYC).", "HSE06 single point with band energies (48 atoms, 16 k-points, bands at 7 k-points, spin-polarised): 17 min on 32 vCPUs (AMD EPYC).", "Together these used 26 vCPU-hours.", "Its runs, timed or not, include those on its pure end members."]}}